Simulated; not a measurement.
{"formula": "YSiF7", "space_group": "P2_1/c", "property": "relaxed structure and formation energy", "method": {"name": "r²SCAN", "program": "dft", "known_error": "On oxides and halides in our tests, it missed measured formation enthalpies by 0.07 eV per atom and volumes by 1% on average. Its competing phases and elements may have used any of our builds. Put on one zero, their energies agreed within 0.13 meV per atom in nine of ten, but about one magnetic run in fifty ended in another state."}, "notes": ["A learned potential took the relaxation's first steps, and DFT finished it. No distortion of lower symmetry was looked for, except any that an order of spins or orbitals brings, so the crystal may be unstable against one.", "The hull is built from a list of measured and predicted phases of these elements, in the same method. Most of those were relaxed by a learned potential and then loosely by DFT, which in a few left the potential's cell as it was.", "In our tests the cohesive energies of 22 transition metals missed by 0.4 eV per atom on average, and a compound carries its elements' errors in proportion.", "A label such as F1 counts that element's sites, in the structure's order.", "The formation energy is relative to hcp Y (ferromagnetic in r²SCAN, unlike the real metal; the moments lower that metal by about 40 meV per Y atom), diamond Si and F₂ molecules.", "The gap of a halide in r²SCAN is typically 25 to 35% too narrow, by our tests."], "values": {"formation_energy_eV_per_atom": -3.901, "energy_above_hull_meV_per_atom": 0, "cohesive_energy_eV_per_atom": 5.56, "band_gap_eV": 8.65, "gap_is_direct": true, "least_direct_gap_eV": 8.65, "density_g_per_cm3": 3.79, "volume_Å3_per_atom": 12.16, "magnetic_order": "none", "dimensions_of_bonding": 3, "is_polar": false, "nearest_neighbours_Å": {"Si–F": 1.69, "Y–F": 2.16}, "neighbours": {"Y": "8 F at 2.16 to 2.38 Å", "Si": "6 F (4 at 1.69 and 2 at 1.70 Å) [SiF₆ octahedron]", "F1": "2 Y at 2.16 and 2.19 Å (137° apart)", "F2, F3, F4, F5, F6 and F7": "1 Si at 1.69 to 1.70 Å and 1 Y at 2.25 to 2.38 Å"}, "shortest_distances_of_other_pairs_Å": {"Y–Si": 3.82}, "lowest_mixture_of_other_formulas": [{"formula": "SiF4", "space_group": "I-43m", "share_of_atoms": 0.556, "formation_energy_eV_per_atom": -3.381, "structure_is_from": "the Materials Project"}, {"formula": "YF3", "space_group": "Pnma", "share_of_atoms": 0.444, "formation_energy_eV_per_atom": -4.486, "structure_is_from": "the Materials Project"}], "energy_above_that_mixture_meV_per_atom": -29}, "structure": {"cell": {"a": 8.498, "b": 5.166, "c": 11.353, "beta": 118.56}, "sites": [["Y", "4e", 0.1901, 0.2384, 0.2622], ["Si", "4e", 0.2772, 0.7417, 0.0427], ["F", "4e", 0.0371, 0.622, 0.7207], ["F", "4e", 0.0516, 0.7357, 0.9549], ["F", "4e", 0.266, 0.5542, 0.1619], ["F", "4e", 0.2721, 0.0083, 0.1268], ["F", "4e", 0.2862, 0.0305, 0.4622], ["F", "4e", 0.2919, 0.5715, 0.4265], ["F", "4e", 0.4973, 0.2345, 0.3662]], "relaxed_in": "r²SCAN", "before_relaxation": {"source": "a guess, made by putting other elements into another crystal's structure, and relaxing or resizing it with learned potentials", "space_group": "P2_1/c", "cell": {"a": 8.488, "b": 5.19, "c": 11.345, "beta": 118.49}, "sites": [["Y", "4e", 0.1895, 0.2389, 0.2623], ["Si", "4e", 0.2776, 0.7421, 0.0428], ["F", "4e", 0.0378, 0.623, 0.7202], ["F", "4e", 0.0517, 0.7345, 0.9545], ["F", "4e", 0.2659, 0.5535, 0.1612], ["F", "4e", 0.2713, 0.0073, 0.1267], ["F", "4e", 0.2881, 0.0276, 0.4617], ["F", "4e", 0.2922, 0.5702, 0.4266], ["F", "4e", 0.4967, 0.2365, 0.3659]]}}, "notes_on_the_results": {"notes": ["Through its 8 F, Y shares corners with 2 Y and 6 Si. Through its 6 F, Si shares corners with 6 Y.", "An estimate puts this formula's other structure higher. It rests on a stored DFT result in the DFT code's r²SCAN+rVV10, shifted by a fit to the scale of the DFT code's r²SCAN. Only the shift depends on a structure that a learned potential relaxed. The nearest is in space group P2_1, and is estimated to lie about 5 meV per atom higher.", "The relaxed crystal is itself among the listed phases, one built by analogy with a form of YPtF₇.", "No moments survive from a start with parallel spins.", "The band gap is direct, at Γ. The valence bands are as high at the zone-boundary point k = (0.5, 0, 0), to within 0.01 eV. Here k is in the reciprocal axes of the conventional cell."]}, "run_times": {"relaxation_and_ground_state": ["The learned potential PET-MAD, first guess at the structure, which DFT may not use (36 atoms): 18 s on 4 vCPUs (AMD EPYC).", "r²SCAN single point, 2 runs (36 atoms): 12 s (24 k-points, spin-polarised) and 14 s (96 k-points) on 16 vCPUs (AMD EPYC).", "r²SCAN relaxation (36 atoms, 24 k-points, 5 steps): 12 s on 16 vCPUs (AMD EPYC).", "r²SCAN single point with band energies, 2 runs (36 atoms, 24 k-points): 11 s (bands at 20 k-points) and 19 s (bands at 58 k-points) on 16 vCPUs (AMD EPYC).", "Together these used 19 vCPU-minutes."]}}